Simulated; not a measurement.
{"formula": "Ru2TiSn", "space_group": "Fm-3m", "property": "quasiparticle band gap", "method": {"name": "G₀W₀ from HSE06, without phonons or spin–orbit coupling, but for the values that name the coupling", "program": "dft", "known_error": "In our tests on six compounds of Fe, Ni or Ru without moments, G₀W₀ from HSE06 was always wider than the measured gap, by 0.1 to 0.9 eV."}, "notes": ["For the gap with spin–orbit coupling, each band edge is moved as the coupling moves it in r²SCAN.", "The DFT code gives the quasiparticle levels, and our own scripts extrapolate them in plane waves and k-points and interpolate them onto a denser mesh of k-points."], "values": {"band_gap_eV": 0.42, "gap_type": "indirect", "valence_top_at": "Γ", "conduction_bottom_at": "X", "least_direct_gap_eV": 0.58, "least_direct_gap_at": "Γ", "numerical_error_eV": 0.06, "quasiparticle_weight_at_valence_top": 0.76, "quasiparticle_weight_at_conduction_bottom": 0.73, "gap_between_the_same_states_in_HSE06_eV": 0.79, "gap_between_the_same_states_with_bare_exchange_eV": 7.0, "band_gap_with_spin_orbit_eV": 0.42, "least_direct_gap_with_spin_orbit_eV": 0.57}, "structure": {"cell": {"a": 6.252}, "sites": [["Ru", "8c", 0.25, 0.25, 0.25], ["Ti", "4a", 0, 0, 0], ["Sn", "4b", 0.5, 0.5, 0.5]], "relaxed_in": "r²SCAN", "starting_structure": "a calculated one from the Materials Cloud three-dimensional crystals database, as copied in the data set Massive Atomic Diversity"}, "ground_state": {"method": "r²SCAN", "program": "dft", "energy_above_hull_meV_per_atom": 0, "band_gap_eV": 0.14, "band_gap_with_spin_orbit_eV": 0.14, "magnetic_order": "none"}, "notes_on_the_results": {"notes": ["In HSE06, G₀W₀'s two edge states lie 0.13 eV farther apart than HSE06's own band edges.", "On 216 k-points, with the screening and the empty bands cut off at 100 eV, G₀W₀'s gap is an unconverged 0.30 eV. Extrapolating the mesh, from 128 and 216 points, changes that by −0.01 eV. Extrapolating the basis, by runs with harder PAW files and cutoffs of up to 600 eV on a coarser mesh, changes it by +0.13 eV. The numerical error is about ±0.06 eV, mostly from the basis.", "Spin–orbit coupling changes r²SCAN's gap by under 0.02 eV.", "With the coupling, r²SCAN's least direct gap is 0.23 eV. Its bands are taken not to be inverted, since the states on the gap's two sides don't exchange their weights on the elements."]}, "run_times": {"this_property": ["G₀W₀@HSE06 quasiparticle energies with their ground state, 3 runs (4 atoms, 168 bands, 100 eV screening cutoff): from 8 s (2×2×2 k-mesh) to 31 s (6×6×6 k-mesh) on 4 vCPUs (AMD EPYC), summing to 61 s.", "G₀W₀@HSE06 quasiparticle energies with their ground state, 3 runs (4 atoms, 2×2×2 k-mesh): from 8 s (615 bands, 260 eV screening cutoff) to 23 s (2,072 bands, 600 eV screening cutoff) on 16 vCPUs (AMD EPYC), summing to 42 s.", "r²SCAN single point with band energies, 2 runs (4 atoms): 5 s (7×7×7 k-mesh, bands at 18 k-points) and 5 s (6×6×6 k-mesh, bands at 7 k-points) on 4 vCPUs (AMD EPYC).", "r²SCAN+SOC single point with band energies, 2 runs (4 atoms, 6×6×6 k-mesh): 7 s (bands at 7 k-points) and 8 s (with a search for the band edges over many further k-points) on 4 vCPUs (AMD EPYC).", "Together these used 17 vCPU-minutes."]}}